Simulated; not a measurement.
{"formula": "MoNi3Rh3", "space_group": "P6_3/m", "property": "magnetic ground state among collinear orders", "method": {"name": "r²SCAN", "program": "dft", "known_error": "On metals of V to Ni other than oxides and halides in our tests, it told rightly whether a magnet has a net moment or is an antiferromagnet in 82 of 96, made strong magnets' net moments 14% too large on average, and gave moments to 13 of 22 that have no magnetic order. Its competing phases and elements may have used any of our builds. Put on one zero, their energies agreed within 0.13 meV per atom in nine of ten, but about one magnetic run in fifty ended in another state."}, "notes": ["The moments are spins alone, and a site's is that within a sphere whose radius is about 0.4 of its atom's shortest bond.", "Moments that are too large can reverse the polarisation's sign, as they do in iron.", "In our tests r²SCAN made most magnetic metals' net moments too large, a few by over half. A weak moment can be several times too large, and even a large one may not be real."], "caution": "Some of these results are doubtful; see the notes after them.", "structure": {"cell": {"a": 6.996, "c": 4.199}, "sites": [["Mo", "2c", "1/3", "2/3", 0.25], ["Ni", "6h", 0.0427, 0.2251, 0.25], ["Rh", "6h", 0.4556, 0.3673, 0.25]], "relaxed_in": "r²SCAN", "starting_structure": "a calculated one from the Alexandria database"}, "values": {"magnetic_order": "ferromagnetic", "kind_of_order_is_decided_in_this_method": true, "net_moment_μB_per_formula_unit": 2.55, "magnetisation_T": 0.33, "site_moments_μB": {"Mo": -0.15, "Ni": 0.73, "Rh": 0.25}, "spin_polarisation_at_fermi_level_percent": -43, "list_of_orders": [{"order": "parallel spins", "energy_meV_per_magnetic_atom": 0}, {"order": "spins opposed in none of the Ni–Ni pairs at 2.51 Å, none at 2.55 Å and all of the Ni–Rh pairs at 4.66 Å (0.3 μB on only 1/3 of the Rh)", "energy_meV_per_magnetic_atom": 23}, {"order": "spins opposed in none of the Ni–Ni pairs at 2.51 Å and half at 2.55 Å (0.6 μB on Ni and 0.1 μB on Rh)", "energy_meV_per_magnetic_atom": 28}]}, "ground_state": {"method": "r²SCAN", "program": "dft", "energy_above_hull_meV_per_atom": 71}, "notes_on_the_results": {"notes": ["By their coarse meshes of k-points, the list's energies can be several meV off.", "The polarisation is averaged over about 0.1 eV, and is negative since it favours the minority spin.", "This is the lowest state found from ten collinear starts. The list's distances and energies, per Ni, are from rougher runs with fewer k-points, on the structure relaxed from parallel spins. With the two compared states relaxed and with the full k-points, the best other state lies 23 meV per Ni higher. The list leaves out further states, from +34 up."]}}